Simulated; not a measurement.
{"material": "amorphous Al₂O₃", "defect": "Ti in place of Al", "method": "These results are calculated by density functional theory, in the hybrid HSE06 unless a key names another functional. The film is modelled by 6 periodic cells, with no surface, which were chosen from 8 for a low energy and a wide gap. First the learned potential PET-MAD-S 1.6 quenched them from the melt at about 60 K/ps, with springs to keep hot anions from pairing. r²SCAN then aged each by keeping whichever of over 100 local disturbances lowered it, and r²SCAN+rVV10 relaxed it to zero stress. Plain r²SCAN then relaxed its atoms once more. Each site is a random Al atom of a cell. The film only relaxes about the defect, and isn't melted or annealed with it, so an impurity that was there during growth may be bonded otherwise. Our plane-wave PAW DFT code relaxed each charge at fixed volume and spin, first in r²SCAN (500 eV) from distorted starts and from the neighbouring charges' structures, and then in HSE06 (450 eV) from the best of those, at the k-point (¼, ¼, ¼), with Γ too for the band edges. Spin–orbit coupling and zero-point motion are left out. Charged cells have Kumagai and Oba's correction, and vertical levels that of Gake et al., both in our own code, with the film's dielectric constants from perturbation theory in r²SCAN, at Γ in one to three of its cells.", "known_error": "In our tests, mostly on vacancies, H and main-group guests in oxides and nitrides, a site's thermodynamic level in HSE06 moved by 0.05 eV in VASP at the same structures (root mean square), by 0.2 in a cell four times as large, and by 0.2 with 60% more starts, which moved a mean of six sites by 0.1. Most hardly moved, and a few by 1 eV or more. Those starts moved HSE06's vertical levels by 0.4 eV, and formation energies in both HSE06 and r²SCAN by 0.2, apart from two sites in Si₃N₄. Where we compared them, HSE06's gaps of such cells lay from about 1.5 eV under measured ones (SiO₂ and AlN) to about 1 over (Nb₂O₅), so whether a level near an edge is in a real film's gap isn't settled.", "check_against_measurements": "In HSE06, eleven vertical levels in amorphous oxides were 0.9 eV from measured absorption, photoemission and detrapping energies (root mean square), which misses our bar of 0.6, though an absorption also has the attraction that these leave out. The error in a change was 1.2 eV, against 2.1 for predicting none. HSE06's thermodynamic levels in two silicate glasses failed against redox potentials in melts: under 80% of pairs were in order, and changes were worse than predicting none. A melt compensates each charge and these cells don't, and the errors follow the defect's charge, by about 1 eV for each unit.", "definitions": "A level is the Fermi level at which two relaxed charges are equal in energy, whatever barrier lies between them. A vertical level keeps the atoms of its first charge, and has no attraction between electron and hole. Each method's edges are its own highest filled and lowest empty levels of the same cell with nothing added. They can be tail states, and they and the film's own traps can lie on the miscoordinated atoms that a fast quench leaves. U is the level at which a charge gains an electron less that at which it loses one. It is given only at sites where every carrier is on or beside the defect, and the spin on the Ti changes in both steps with no bond between anions made or broken, so its mean needn't be the difference of the mean levels. A carrier counts as spread if under about half of it lies in a sphere of 15 atoms' volume. So small a cell can't hold a shallow, hydrogen-like state. A state with no unpaired electron is spin-restricted. Each method has its own state of each charge, which is the lowest that it found, except that one with a spread carrier has to be 0.7 eV lower to count, and one with a carrier trapped elsewhere 0.5 eV. Charges that weren't tried can be lower, as the film itself can trap further carriers. A bond is any contact within 0.45 Å of the covalent radii's sum that no third atom bridges at over 80°. Formation energies have the Fermi level at the method's own valence edge, and exchange atoms with ω-Ti and fcc Al. They leave out what the glass itself gained, where undoing the defect shows a gain. If the Ti held all the change, its formal valence would be the charge plus 3. An atom's spin or share is that in its Voronoi cell.", "charges_tried": ["+1", "0", "−1"], "site": "4 of 6", "place_angstrom": [5.96, 4.3, 5.68], "bonds_of_the_Al_that_was_there_in_r2scan": "O at 1.70, O at 1.72, O at 1.80, O at 1.81 Å", "the_host_cells_atoms_by_number_of_bonds_in_r2scan": {"Al": {"4": 21, "5": 19, "6": 4}, "O": {"2": 3, "3": 55, "4": 8}}, "structure_before_relaxing_made_from_the_r2scan_host": {"lattice_angstrom": [[10.424, -0.027, -0.093], [-0.027, 10.313, 0.183], [-0.093, 0.183, 10.787]], "positions_angstrom": {"Al1": [9.85, 7.89, 7.23], "Al2": [8.38, 10.27, 3.46], "Al3": [8.18, 6.14, 5.24], "Al4": [0.93, 5.05, 7.98], "Al5": [5.69, 5.9, 3.45], "Al6": [1.79, 2.8, 6.66], "Al7": [2.08, 7.62, 9.2], "Al8": [0.08, 8.21, 1.06], "Al9": [9.79, 3.28, 1.02], "Al10": [8.71, 2.98, 4.95], "Al11": [10.12, 2.55, 9.22], "Al12": [8.47, 6.77, 2.45], "Al13": [10.08, 0.54, 0.66], "Al14": [3.24, 4.98, 10.33], "Al15": [7.33, 9.26, 1.21], "Al16": [2.07, 2.69, 1.3], "Al17": [3.7, 8.1, 3.71], "Al18": [0.57, 10.31, 8.27], "Al19": [4.55, 8.71, 7.82], "Al20": [1.11, 3.77, 4.0], "Al21": [7.0, 4.53, 1.14], "Al22": [7.27, 2.22, 7.83], "Al23": [0.56, 6.94, 4.16], "Al24": [3.09, 0.66, 7.78], "Al25": [1.94, 8.87, 6.0], "Al26": [5.42, 0.74, 9.89], "Al27": [2.8, 9.81, 0.2], "Al28": [8.32, 0.25, 6.35], "Al29": [4.83, 7.76, 10.85], "Al30": [5.78, 5.76, 9.36], "Al31": [1.36, 9.85, 2.83], "Al32": [8.49, 5.01, 8.98], "Al33": [4.83, 2.98, 2.82], "Al34": [7.58, 2.14, 2.01], "Al35": [8.29, 9.9, 9.42], "Al36": [4.92, 10.07, 2.38], "Al37": [0.58, 5.84, 0.12], "Al38": [6.44, 8.54, 5.09], "Al39": [7.16, 7.53, 7.83], "Al40": [3.32, 6.19, 6.44], "Al41": [2.79, 5.4, 2.52], "Al42": [4.75, 3.17, 8.2], "Al43": [2.83, 1.24, 3.98], "O44": [5.56, 4.17, 3.92], "O45": [1.97, 10.01, 4.57], "O46": [4.52, 1.31, 3.33], "O47": [7.72, 4.46, 5.35], "O48": [6.88, 5.97, 2.14], "O49": [10.33, 3.52, 5.09], "O50": [4.58, 10.24, 8.76], "O51": [5.96, 8.41, 6.79], "O52": [3.22, 9.2, 2.4], "O53": [8.24, 1.85, 3.64], "O54": [3.39, 2.39, 7.51], "O55": [9.81, 0.73, 9.14], "O56": [4.82, 5.53, 5.99], "O57": [9.09, 9.28, 0.43], "O58": [5.7, 8.5, 1.32], "O59": [8.51, 8.28, 8.72], "O60": [3.24, 8.37, 10.4], "O61": [0.69, 3.5, 2.28], "O62": [7.19, 5.14, 10.3], "O63": [3.4, 7.29, 7.88], "O64": [0.7, 7.7, 10.39], "O65": [2.95, 3.34, 10.73], "O66": [8.33, 1.98, 6.3], "O67": [3.35, 9.64, 6.79], "O68": [8.52, 3.22, 8.68], "O69": [0.81, 8.07, 2.81], "O70": [9.85, 5.92, 7.98], "O71": [3.28, 3.71, 2.51], "O72": [7.43, 0.41, 7.87], "O73": [9.67, 6.57, 1.18], "O74": [8.33, 7.39, 6.39], "O75": [7.07, 5.76, 8.03], "O76": [0.75, 3.31, 8.11], "O77": [4.43, 4.73, 8.86], "O78": [4.77, 5.8, 0.14], "O79": [2.07, 4.93, 6.65], "O80": [6.86, 10.19, 10.44], "O81": [9.73, 9.74, 6.96], "O82": [2.08, 0.24, 9.22], "O83": [9.32, 6.28, 3.92], "O84": [8.41, 3.87, 1.92], "O85": [2.13, 5.55, 0.95], "O86": [8.74, 1.76, 0.73], "O87": [8.11, 8.49, 2.66], "O88": [1.13, 9.77, 0.95], "O89": [5.97, 3.09, 6.9], "O90": [7.7, 9.79, 5.05], "O91": [1.84, 5.76, 9.33], "O92": [1.09, 8.53, 7.98], "O93": [2.3, 2.68, 4.87], "O94": [6.9, 0.36, 2.12], "O95": [0.58, 2.12, 0.19], "O96": [2.08, 1.26, 2.37], "O97": [9.89, 4.59, 10.34], "O98": [0.5, 7.74, 5.73], "O99": [5.18, 9.02, 3.98], "O100": [2.96, 7.53, 5.2], "O101": [1.43, 1.04, 6.93], "O102": [5.89, 2.27, 9.2], "O103": [5.72, 7.63, 9.23], "O104": [1.58, 5.5, 3.81], "O105": [10.02, 0.15, 2.51], "O106": [4.37, 0.39, 0.47], "O107": [6.69, 6.85, 4.54], "O108": [6.06, 3.04, 1.57], "O109": [4.11, 6.49, 2.99], "Ti110": [5.96, 4.3, 5.68]}}, "gap_in_hse06_ev": 5.44, "gap_in_r2scan_ev": 4.34, "levels": [{"charges": "+1/0", "above_valence_edge_in_hse06_ev": 3.08, "below_conduction_edge_in_hse06_ev": 2.35, "above_valence_edge_in_r2scan_ev": 2.54}, {"charges": "0/−1", "above_valence_edge_in_hse06_ev": 5.14, "below_conduction_edge_in_hse06_ev": 0.3, "above_valence_edge_in_r2scan_ev": 4.09}], "vertical_levels": [{"from_charge": "+1", "to_charge": "0", "above_valence_edge_in_hse06_ev": 4.43, "below_conduction_edge_in_hse06_ev": 1.01}, {"from_charge": "0", "to_charge": "+1", "above_valence_edge_in_hse06_ev": 1.77, "below_conduction_edge_in_hse06_ev": 3.66}, {"from_charge": "−1", "to_charge": "0", "above_valence_edge_in_hse06_ev": 2.82, "below_conduction_edge_in_hse06_ev": 2.61}], "u_by_charge_in_hse06_ev": {"0": 2.05}, "states_in_hse06": [{"charge": "+1", "unpaired_electrons": 0, "lowest_of_the_charges_tried_at_fermi_levels": "below 3.08 eV", "formation_energy_in_r2scan_ev": -1.52, "correction_included_in_hse06_ev": 0.35, "bonds_of_the_added_Ti": "O at 1.72, O at 1.77, O at 1.96, O at 1.97, O at 2.41, O at 2.52 Å", "unpaired_electrons_tried_in_either_method": [0], "starts": {"HSE06": 1, "r²SCAN": 7}, "largest_force_ev_per_angstrom": 0.048, "relaxed_positions_of_atoms_that_moved_over_0.15_angstrom": {"Al6": [1.64, 2.72, 6.57], "Al40": [3.12, 6.3, 6.45], "O47": [7.94, 4.49, 5.41], "O49": [10.47, 3.31, 5.17], "O56": [4.66, 5.58, 6.12], "O75": [6.94, 5.69, 7.88], "O79": [1.92, 5.05, 6.62], "O107": [6.66, 6.71, 4.65], "Ti110": [6.05, 4.61, 5.91]}}, {"charge": "0", "unpaired_electrons": 1, "carriers": "on or beside the defect", "lowest_of_the_charges_tried_at_fermi_levels": "above 3.08 eV and below 5.14 eV", "formation_energy_in_r2scan_ev": 1.02, "bonds_of_the_added_Ti": "O at 1.78, O at 1.90, O at 2.02, O at 2.09, O at 2.44, O at 2.50 Å", "atoms_with_most_spin": [{"atom": "Ti110", "spin": 0.89}], "unpaired_electrons_tried_in_either_method": [1], "starts": {"HSE06": 1, "r²SCAN": 8}, "largest_force_ev_per_angstrom": 0.023, "relaxed_positions_of_atoms_that_moved_over_0.15_angstrom": {"Al3": [8.34, 6.16, 5.22], "Al6": [1.62, 2.69, 6.55], "Al23": [0.7, 7.01, 4.21], "Al25": [1.86, 9.04, 5.96], "Al40": [3.11, 6.33, 6.4], "O47": [8.01, 4.48, 5.35], "O49": [10.51, 3.26, 5.18], "O56": [4.63, 5.76, 5.95], "O79": [1.89, 5.1, 6.6], "O98": [0.43, 7.88, 5.74], "O100": [2.76, 7.6, 5.09], "Ti110": [6.08, 4.71, 5.9]}}, {"charge": "−1", "unpaired_electrons": 0, "carriers": "on or beside the defect", "lowest_of_the_charges_tried_at_fermi_levels": "above 5.14 eV", "formation_energy_in_r2scan_ev": 5.11, "correction_included_in_hse06_ev": 0.17, "bonds_of_the_added_Ti": "O at 1.77, O at 1.95, O at 1.95, O at 2.19 Å", "other_minima": [{"uncorrected_energy_over_this_in_hse06_ev": 0.26, "unpaired_electrons": 2}], "unpaired_electrons_tried_in_either_method": [0, 2], "starts": {"HSE06": 2, "r²SCAN": 13}, "largest_force_ev_per_angstrom": 0.031, "relaxed_positions_of_atoms_that_moved_over_0.15_angstrom": {"Al3": [8.1, 6.16, 5.07], "Al5": [5.76, 6.64, 2.81], "Al12": [8.67, 6.85, 2.39], "Al17": [3.49, 8.31, 3.7], "Al21": [6.85, 4.54, 1.43], "Al30": [5.82, 5.67, 9.49], "Al32": [8.46, 4.96, 9.15], "Al33": [4.9, 3.12, 3.0], "Al36": [4.91, 10.22, 2.39], "Al40": [3.17, 6.19, 6.36], "Al42": [4.79, 3.24, 8.06], "O44": [5.7, 4.83, 3.06], "O45": [2.11, 9.96, 4.51], "O47": [7.77, 4.45, 5.03], "O48": [7.18, 6.27, 1.78], "O52": [3.22, 9.35, 2.26], "O56": [4.49, 5.34, 5.72], "O58": [5.74, 8.29, 1.43], "O62": [7.11, 4.93, 10.46], "O73": [9.89, 6.6, 1.2], "O75": [7.1, 5.73, 8.2], "O89": [6.03, 3.24, 6.8], "O107": [6.65, 6.97, 4.37], "O108": [6.02, 2.89, 1.6], "O109": [3.98, 6.79, 2.89], "Ti110": [5.83, 4.3, 5.18]}}]}